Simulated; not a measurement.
{"formula": "Gd3BiO4Br4", "space_group": "Amm2", "property": "orbital make-up of the electronic states", "method": {"name": "r²SCAN+rVV10, with Löwdin's projections of the states", "program": "our DFT code", "known_error": "In our tests on 61 crystals, our DFT code and VASP agreed within 0.05 eV on a centre and 1 point on a share nine times in ten, but another choice of orbitals often changes a share by 10 to 60% of itself, and typically moves a centre by 0.1 eV, or by 0.3 for an early metal's d and 0.7 for a metal's p."}, "notes": ["Our DFT code projects the states on free atoms' orbitals, made orthogonal by Löwdin's method, and our own script averages over energy, so counts and shares are approximate.", "A shell's centre is the mean energy of the middle 80% of its filled states, over all its element's atoms, and its marks are the means around their 10% and 90% points. Its count includes its share of the bonds, so a formally empty shell has one too.", "What a shell has below the lowest energy that is counted, as in the 2s bands of N, O and F, is left out, so its count can be short.", "r²SCAN puts Gd's filled 4f states about 3 eV too high, and its empty ones too low.", "Energies are from the valence-band top, and states are counted down to −12 eV, or −17 for Bi 6s. A shell may have gaps between its marks, so its centre is a mean and needn't be a level. Weight in a distant band can pull a mark far out, and the centre too.", "The shares of the highest filled and the lowest empty state are means over any states that are degenerate with them. Those within 0.3 eV can differ, since a flatter band nearby can outweigh that state.", "The rest of the states lies in shells that aren't named, such as most elements' outer s, or in no orbital, as between the atoms. Most metals' empty p shells aren't projected on, so their neighbours' counts and shares take in part of that weight.", "The d shell of Gd is wide enough to take in part of the neighbours' states, so its weight in the filled states can be too high.", "These states are calculated without spin–orbit coupling, which would split Bi 6p, Br 4p and Gd 4f.", "The remaining notes are on the crystal's structure and ground state.", "Without spin–orbit coupling, a wide gap in r²SCAN+rVV10 of an oxide of Bi is typically within about 10% of the measured edge of absorption.", "With spin–orbit coupling a gap in r²SCAN+rVV10 is usually too narrow, so it needn't be nearer the real one than the gap without.", "r²SCAN+rVV10 can choose the wrong magnetic order, or give one to a crystal that really has none."], "caution": "The crystal's structure or ground state is in some doubt; see the notes after the results.", "values": {"filled_shells": {"Gd 5d": {"electrons_per_atom": 1.2, "centre_eV": -2.61, "lower_mark_eV": -4.0, "upper_mark_eV": -1.1}, "Gd 4f": {"electrons_per_atom": 7.1, "centre_eV": -2.98, "lower_mark_eV": -3.3, "upper_mark_eV": -2.4}, "Bi 6s": {"electrons_per_atom": 1.8, "centre_eV": -8.05, "lower_mark_eV": -9.6, "upper_mark_eV": -0.9}, "Bi 6p": {"electrons_per_atom": 1.4, "centre_eV": -3.41, "lower_mark_eV": -4.4, "upper_mark_eV": -1.1}, "O 2p": {"electrons_per_atom": 4.9, "centre_eV": -2.32, "lower_mark_eV": -4.1, "upper_mark_eV": -0.8}, "Br 4p": {"electrons_per_atom": 5.4, "centre_eV": -1.54, "lower_mark_eV": -3.1, "upper_mark_eV": -0.5}}, "shares_within_0.3_eV_of_the_valence_band_top_percent": {"Br 4p": 63, "O 2p": 23, "Bi 6s": 9, "Gd 5d": 2, "Gd 4f": 2, "Bi 6p": 1, "the rest": 1}, "shares_within_0.3_eV_of_the_conduction_band_bottom_percent": {"Gd 4f": 94, "Gd 5d": 2, "Bi 6p": 1, "the rest": 1}, "shares_of_the_highest_filled_state_percent": {"Br 4p": 58, "O 2p": 26, "Bi 6s": 11, "Gd 4f": 1, "Gd 5d": 1, "Bi 6p": 1, "the rest": 1}, "shares_of_the_lowest_empty_state_percent": {"Gd 4f": 79, "Gd 5d": 12, "Bi 6p": 4, "Br 4p": 1, "the rest": 4}}, "structure": {"cell": {"a": 3.884, "b": 7.8, "c": 16.206}, "sites": [["Gd", "2a", 0, 0, 0], ["Gd", "4e", 0.5, 0.248, 0.1463], ["Bi", "2a", 0, 0, 0.5003], ["O", "2b", 0.5, 0, 0.0752], ["O", "2b", 0.5, 0, 0.5728], ["O", "4d", 0, 0.2465, 0.5734], ["Br", "2a", 0, 0, 0.2436], ["Br", "2a", 0, 0, 0.7402], ["Br", "4e", 0.5, 0.2321, 0.9011]], "relaxed_in": "r²SCAN+rVV10", "starting_structure": "a calculated one, made by putting other elements into a structure from the Materials Project or the Crystallography Open Database and relaxing it with the learned potential PET-OMat"}, "ground_state": {"method": "r²SCAN+rVV10", "program": "our DFT code", "energy_above_hull_meV_per_atom": 0, "magnetic_order": "antiferromagnetic", "kind_of_order_is_decided_in_this_method": false}, "notes_on_the_results": {"notes": ["The remaining notes are on the crystal's structure and ground state.", "The crystal's relaxation moved far from the starting structure.", "The magnetic order is undecided, since the lowest states are too close to rank with confidence.", "The gap depends on the order: in r²SCAN+rVV10 and on the same k-points, another state, with a net moment of 7.0 μB per formula unit, has a gap that is 0.08 eV narrower."]}, "run_times": {"this_property": ["Our DFT code, r²SCAN+rVV10 single point with density of states (24 atoms, 63 k-points, 392-point k-mesh for the density of states, spin-polarised): 14 min on 16 vCPUs (Intel Xeon)."]}}